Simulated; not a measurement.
{"formula": "KUPuCl6", "space_group": "P-31c", "property": "orbital make-up of the electronic states", "method": {"name": "r²SCAN+U (U = 1 eV on uranium and 1 eV on Pu), with Löwdin's projections of the states", "program": "dft", "known_error": "We haven't tested it with a U on an f shell, and without a U another choice of orbitals often changes a share by 10 to 60% of itself, and typically moves a centre by 0.1 eV, or by 0.3 for an early metal's d and 0.7 for a metal's p."}, "notes": ["The DFT code projects the states on free atoms' orbitals, made orthogonal by Löwdin's method, and our own script averages over energy, so counts and shares are approximate.", "A shell's centre is the mean energy of the middle 80% of its filled states, over all its element's atoms, and its marks are the means around their 10% and 90% points. Its count includes its share of the bonds, so a formally empty shell has one too.", "Energies are from the valence-band top, and states are counted down to −12 eV, or −17 for K 3p, U 6d, Pu 6d and Cl 3p. A shell may have gaps between its marks, so its centre is a mean and needn't be a level. Weight in a distant band can pull a mark far out, and the centre too.", "The U lowers the filled states of the shell that it acts on and raises the empty ones, so these figures depend on its size.", "In reality the 5f states of U and Pu are much changed by spin–orbit coupling and by correlation, which are left out, so their figures are only a rough guide.", "The shares of the highest filled and the lowest empty state are means over any states that are degenerate with them. Those within 0.3 eV can differ, since a flatter band nearby can outweigh that state.", "The rest of the states lies in shells that aren't named, such as most elements' outer s, or in no orbital, as between the atoms. Most metals' empty p shells aren't projected on, so their neighbours' counts and shares take in part of that weight.", "The d shells of U and Pu are wide enough to take in part of the neighbours' states, so their weight in the filled states can be too high.", "The remaining notes are on the crystal's structure and ground state.", "The ground state's moments on uranium and plutonium are the spins alone, without the orbital moments that spin–orbit coupling brings. The real moments on uranium and plutonium, and their order, may be quite different, or they may vanish.", "The ground state's two gaps alone don't show whether spin–orbit coupling has inverted the bands.", "In our tests on UO₂, CeO₂ and CeF₃, the gap in r²SCAN+U was about 1 to 3 eV too narrow (against the measured gaps in Chen and Kaltsoyannis, J. Phys. Chem. C 126, 11426, 2022; Lukens et al., Chemical Science, 2023; and Itoh et al., Journal of Luminescence, 2009).", "With spin–orbit coupling a gap in r²SCAN+U is usually too narrow, unless the bands are inverted, so it needn't be nearer the real one than the gap without.", "r²SCAN+U can choose the wrong magnetic order, or give one to a crystal that really has none."], "caution": "The crystal's structure or ground state is in some doubt; see the notes after the results.", "values": {"filled_shells": {"K 3p": {"electrons_per_atom": 5.9, "centre_eV": -15.61, "lower_mark_eV": -15.6, "upper_mark_eV": -15.6}, "U 6d": {"electrons_per_atom": 1.3, "centre_eV": -6.02, "lower_mark_eV": -6.4, "upper_mark_eV": -4.2}, "U 5f": {"electrons_per_atom": 3.2, "centre_eV": -1.42, "lower_mark_eV": -3.4, "upper_mark_eV": -1.4}, "Pu 6d": {"electrons_per_atom": 0.9, "centre_eV": -5.86, "lower_mark_eV": -6.5, "upper_mark_eV": -5.2}, "Pu 5f": {"electrons_per_atom": 5.9, "centre_eV": -0.36, "lower_mark_eV": -1.0, "upper_mark_eV": 0.0}, "Cl 3p": {"electrons_per_atom": 5.4, "centre_eV": -5.56, "lower_mark_eV": -6.4, "upper_mark_eV": -5.0}}, "shares_within_0.3_eV_of_the_valence_band_top_percent": {"Pu 5f": 96, "U 6d": 1, "Cl 3p": 1, "U 5f": 1, "the rest": 1}, "shares_within_0.3_eV_of_the_conduction_band_bottom_percent": {"U 5f": 53, "Pu 6d": 18, "U 6d": 16, "Cl 3p": 5, "Pu 5f": 2, "the rest": 5}, "shares_of_the_highest_filled_state_percent": {"Pu 5f": 95, "Cl 3p": 2, "U 5f": 1, "U 6d": 1, "the rest": 1}, "shares_of_the_lowest_empty_state_percent": {"U 6d": 34, "Pu 6d": 26, "U 5f": 23, "Cl 3p": 6, "Pu 5f": 3, "the rest": 7}, "other_spins_edge_below_the_valence_band_top_eV": 4.82, "other_spins_edge_above_the_conduction_band_bottom_eV": 0.55, "top_and_bottom_have_opposite_spins": false}, "structure": {"cell": {"a": 7.398, "c": 13.001}, "sites": [["K", "2b", 0, 0, 0], ["U", "2c", "1/3", "2/3", 0.25], ["Pu", "2d", "2/3", "1/3", 0.25], ["Cl", "12i", 0.0087, 0.3641, 0.1322]], "relaxed_in": "r²SCAN+U (U = 1 eV on uranium and 1 eV on Pu)", "starting_structure": "a calculated one from the Alexandria database"}, "ground_state": {"method": "r²SCAN+U", "program": "dft", "energy_above_hull_meV_per_atom": 63, "magnetic_order": "ferromagnetic", "kind_of_order_is_decided_in_this_method": false}, "notes_on_the_results": {"notes": ["The highest energy at which K 3p holds most of the states is −15.54 eV, and the next band begins 8.80 eV above that.", "The remaining notes are on the crystal's structure and ground state.", "The lowest calculated mixture of competing phases rests on the fitted energy of U, with which that metal's compounds can be off by 1 eV for each of its atoms. Alloys and other metal-rich compounds of U are left out in r²SCAN+U, and one of them might lower the mixture.", "The magnetic order is undecided, since the lowest states are too close to rank with confidence.", "The electrons with a U may settle in several states, and this is the lowest that a search found in this cell."]}, "run_times": {"this_property": ["r²SCAN+U single point with density of states (18 atoms, 75 k-points, 405-point k-mesh for the density of states, spin-polarised): 51 s on 16 vCPUs (AMD EPYC)."]}}